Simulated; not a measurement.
{"conductor": "WSi2 (C11b)", "boundary": "(433) twin boundary", "disorientation_deg": 32, "series": ["The resistance of grain boundaries in WSi2 (C11b): twins by 180° about the boundary's normal", "The resistance of the (433) twin boundary in C11b conductors"], "method": "Landauer transmission at zero bias between two semi-infinite perfect crystals, from plane-wave PAW DFT in our DFT code, in r²SCAN, PBEsol, LAK (the meta-GGA of Lebeda, Aschebrock and Kümmel) and PBEsol+SOC (with spin–orbit coupling), all on one structure. The junction's potential comes from a slab of 327 atoms, with about 25 Å or more of each crystal, k-points that span 57 Å or more, Fermi–Dirac occupations at 300 K and no search for lower electronic states. Each crystal's potential comes from a bulk run of its own. The plane waves fade out smoothly around 330 eV in r²SCAN, 330 eV in PBEsol, 570 eV in LAK and 330 eV in PBEsol+SOC. The conductance per area, G, is averaged over the electrons' energies at 300 K, with the atoms at rest, and is summed over 1,033 inequivalent k-points in r²SCAN, which the program refined. With G₁ and G₂ the perfect crystals' ballistic conductances, the specific resistance is 1/G − (1/G₁ + 1/G₂)/2, a formula that takes the arriving electrons' directions to be randomised. 1 fΩ m² is 10⁻¹⁵ Ω m². In r²SCAN, PBEsol, LAK and PBEsol+SOC we left out the program's second self-consistent run, at 300 K and on refined k-points.", "structure_found_by": "The clean boundary is flat, ordered and at 0 K. 596 trials on interatomic potentials, ranked by the learned potential PET-MAD, proposed its forms, at the crystal's own composition. r²SCAN relaxed the best in a periodic bicrystal, whose boundaries are about 12 Å apart, and this is the lowest that ended soundly, or the simplest that ties with it. It was then set between two perfect crystals at r²SCAN's lattice, which were held at the offset of that bicrystal's grains, and r²SCAN relaxed the 18 Å between them again, in a slab with about 7 Å or more of each.", "tests": "On 15 ordered grain boundaries in 11 conductors, 25 Å of each crystal in the slab changed the resistance by at most 0.5%. Relaxing a region about 10 Å thicker around each of those boundaries changed its resistance by at most 2%. As a second code, SIESTA with TBtrans repeated 200 of our smaller ordered boundaries in PBEsol, on the same structures and by the same formula. Of those, 95 had a guest, and 183 were drawn at random. It gave no result on 2 more. Our DFT code's whole resistance differed from SIESTA's by a median 1.3%, and by at most 20%.", "lab_check": "We found no usable measurement of the resistance of a boundary or fault in such a compound. On elemental metals' clean boundaries this method missed its lab check, as in earlier studies, since real polycrystals resisted up to several times as much.", "doubts": ["Some of these results are doubtful; see the notes after them."], "results": {"r²SCAN": {"specific_resistance_fOhm_m2": 15.5, "conductance_per_fOhm_m2": 0.04412, "perfect_crystal's_ballistic_conductance_per_fOhm_m2": 0.139, "percent_of_channels_reflected": 68.2, "program's_estimate_of_the_k_sum's_error_in_the_conductance_percent": 0.7}, "PBEsol": {"specific_resistance_fOhm_m2": 14.8, "conductance_per_fOhm_m2": 0.04628, "perfect_crystal's_ballistic_conductance_per_fOhm_m2": 0.146, "percent_of_channels_reflected": 68.4, "program's_estimate_of_the_k_sum's_error_in_the_conductance_percent": 0.7}, "LAK": {"specific_resistance_fOhm_m2": 15.7, "conductance_per_fOhm_m2": 0.0433, "perfect_crystal's_ballistic_conductance_per_fOhm_m2": 0.135, "percent_of_channels_reflected": 67.8, "program's_estimate_of_the_k_sum's_error_in_the_conductance_percent": 0.7}, "PBEsol+SOC": {"specific_resistance_fOhm_m2": 14.7, "conductance_per_fOhm_m2": 0.04587, "perfect_crystal's_ballistic_conductance_per_fOhm_m2": 0.141, "percent_of_channels_reflected": 67.4, "program's_estimate_of_the_k_sum's_error_in_the_conductance_percent": 0.7}}, "range_across_methods_as_percent_of_their_mean": 6.3, "resistivity_that_one_such_boundary_across_a_line_every_10_nm_would_add_uOhm_cm": {"r²SCAN": 155, "PBEsol": 148, "LAK": 157, "PBEsol+SOC": 147}, "copper_calculated_likewise": {"boundary": "Σ5 (210)[001] symmetric tilt boundary", "specific_resistance_fOhm_m2": {"r²SCAN": 0.142, "PBEsol": 0.14, "LAK": 0.146}, "this_boundary's_over_that": {"r²SCAN": 110, "PBEsol": 110, "LAK": 110}}, "the_boundary": {"about": "In r²SCAN, for the clean boundary in the periodic bicrystal. A bond joins unlike atoms within 3.27 Å. An atom is disturbed if its neighbours lie, as a root mean square, over a tenth of the shortest bond from their places in either grain.", "lattice_constants_A": [3.212, 3.212, 7.804], "energy_J_m2": 1.851, "excess_volume_A3_per_A2": 0.25, "repeat's_area_A2": 64.5, "the_boundary's_plane_is": "no mirror or glide plane", "disturbed_atoms_per_nm2": 37.2, "net_bonds_missing_per_nm2": 12.4, "shortest_distances_A": {"bicrystal": {"Si–Si": 2.44, "Si–W": 2.41, "W–W": 3.02}, "bulk": {"Si–Si": 2.58, "Si–W": 2.61, "W–W": 3.21}}}, "its_electrons": {"method": "r²SCAN", "percent_reflected_at_0.15_eV_below_the_Fermi_level_at_it_and_0.15_eV_above": [63, 68, 69], "least_and_most_Bader_charge_e": {"between_the_crystals": {"Si": [-0.14, 0.02], "W": [-0.09, 0.2]}, "in_the_lower_crystal": {"W": 0.08, "Si": -0.04}}}, "structure": {"repeat_in_the_plane_A": [[8.4388, 0.0, 0.0], [-1.7749, 7.6478, 0.0]], "lower_crystal": {"fills_the_heights_below_A": 2.71, "vectors_A": [[1.7749, -7.6478, 0.0], [8.4388, 0.0, 0.0], [-2.9971, 3.3182, 0.6236]], "atoms_A": [["W", 11.13, -0.352, 4.892], ["Si", 8.714, 0.42, 5.519], ["Si", 6.33, 1.182, 6.137]]}, "atoms_between_A": [["Si", -0.891, 7.538, 3.018], ["W", -0.308, 4.989, 3.017], ["Si", 0.275, 2.442, 3.024], ["Si", 6.324, 3.207, 3.639], ["W", 6.909, 0.661, 3.64], ["Si", 5.716, 5.763, 3.652], ["Si", 3.327, 6.524, 4.267], ["W", 3.909, 3.979, 4.261], ["Si", 4.494, 1.431, 4.27], ["Si", 2.106, 2.194, 4.887], ["W", 0.912, 7.299, 4.888], ["Si", 1.496, 4.751, 4.903], ["Si", -0.894, 5.516, 5.518], ["W", -0.313, 2.965, 5.509], ["Si", 0.271, 0.42, 5.528], ["Si", 6.321, 1.183, 6.144], ["Si", 5.71, 3.738, 6.137], ["W", 5.131, 6.285, 6.132], ["W", 3.91, 1.953, 6.739], ["Si", 3.335, 4.503, 6.761], ["Si", 2.716, 7.062, 6.76], ["W", 0.912, 5.285, 7.366], ["Si", 1.493, 2.723, 7.378], ["Si", 2.096, 0.167, 7.406], ["Si", 7.532, 3.499, 7.998], ["W", 8.104, 0.931, 8.01], ["Si", 6.94, 6.045, 8.034], ["W", 5.141, 4.277, 8.625], ["Si", 5.718, 1.719, 8.681], ["Si", 4.552, 6.816, 8.681], ["Si", 3.296, 2.493, 9.223], ["Si", 2.707, 5.045, 9.224], ["W", 2.097, 7.597, 9.26], ["W", 0.921, 3.258, 9.75], ["Si", 1.461, 0.723, 9.886], ["Si", 0.32, 5.769, 10.005], ["W", 6.367, 6.557, 10.525], ["Si", 7.003, 4.05, 10.531], ["Si", 7.627, 1.592, 10.551], ["W", 5.031, 2.262, 11.072], ["Si", 4.449, 4.72, 11.09], ["Si", 3.839, 7.26, 11.147], ["Si", 2.609, 3.053, 11.64], ["W", 2.152, 5.55, 11.692], ["Si", 3.262, 0.351, 11.715], ["W", 7.034, 0.694, 12.79], ["Si", 6.432, 3.179, 12.8], ["Si", 5.731, 5.838, 12.844], ["Si", -0.863, 7.531, 13.103], ["Si", 0.307, 2.453, 13.195], ["W", -0.369, 4.972, 13.267], ["W", 2.75, 1.674, 13.819], ["Si", 2.115, 4.183, 13.822], ["Si", 1.579, 6.786, 13.856], ["Si", 5.163, 0.896, 14.424], ["Si", 4.529, 3.451, 14.496], ["W", 3.944, 5.975, 14.534], ["Si", 7.569, 0.105, 15.152], ["Si", 6.383, 5.225, 15.167], ["W", 6.956, 2.686, 15.195], ["Si", 0.327, 4.458, 15.707], ["Si", 0.934, 1.896, 15.716], ["W", -0.225, 7.012, 15.74], ["W", 2.721, 3.664, 16.356], ["Si", 3.332, 1.136, 16.349], ["Si", 2.147, 6.219, 16.361], ["Si", 4.538, 5.448, 16.97], ["W", 5.741, 0.35, 16.987], ["Si", 5.155, 2.901, 16.985], ["W", 6.966, 4.693, 17.64], ["Si", 7.552, 2.135, 17.629], ["Si", 6.386, 7.231, 17.628], ["Si", 0.334, 6.471, 18.22], ["W", 1.525, 1.364, 18.243], ["Si", 0.94, 3.91, 18.237], ["Si", 3.327, 3.15, 18.849], ["W", 2.745, 5.692, 18.863], ["Si", 3.939, 0.591, 18.859], ["Si", 4.55, 7.477, 19.476], ["W", 5.743, 2.377, 19.484], ["Si", 5.161, 4.924, 19.484], ["Si", -0.888, 4.159, 20.109], ["W", -1.471, 6.708, 20.115], ["Si", -0.278, 1.603, 20.116], ["Si", 2.11, 0.84, 20.725], ["W", 1.527, 3.387, 20.735], ["Si", 0.945, 5.936, 20.732]], "upper_crystal": {"fills_the_heights_above_A": 21.042, "vectors_A": [[-1.7749, 7.6478, 0.0], [-8.4388, 0.0, 0.0], [2.9971, -3.3182, 0.6236]], "atoms_A": [["W", -4.466, 8.0, 16.988], ["Si", -2.05, 7.227, 17.615], ["Si", 0.334, 6.465, 18.233]]}}, "notes_on_the_results": {"doubts": ["In r²SCAN, PBEsol, LAK and PBEsol+SOC: a crystal has few channels. "]}, "run_times": ["r²SCAN relaxation between two leads, in our DFT code (153 atoms): 112 s on 32 vCPUs (AMD EPYC).", "r²SCAN transmission in our DFT code (327 atoms): 7,695 s on 32 vCPUs (AMD EPYC).", "PBEsol transmission in our DFT code (327 atoms): 7,491 s on 32 vCPUs (AMD EPYC).", "LAK transmission in our DFT code, in which at least one calculation stopped for want of memory: 147 s on 32 vCPUs (Intel Xeon).", "LAK transmission in our DFT code (327 atoms): 1,131 s on one H100.", "transmission in our DFT code, with no result as it ran out of memory: 142 s on one H100.", "PBEsol+SOC transmission in our DFT code, in which at least one calculation stopped for want of memory: 345 s on 32 vCPUs (Intel Xeon).", "PBEsol+SOC transmission in our DFT code (327 atoms): 2,839 s on one H100."]}